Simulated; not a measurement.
{"formula": "Mn6FeRu", "space_group": "Cmmm", "property": "Mössbauer parameters", "of": {"nucleus": "99Ru"}, "method": {"name": "r²SCAN", "program": "dft", "known_error": "In our tests its isomer shifts missed 11 measured ones by 0.06 mm/s on average, of a range of 1.9."}, "notes": ["The parameters are for atoms at rest. Velocities are for the γ ray of 89.4 keV. The coupling is eQVzz, for the excited level's tabulated quadrupole moment Q of +231 mb (Stone, IAEA, INDC(NDS)-0833, 2021).", "The hyperfine field rests on the calculated magnetic order, leaves out its orbital and dipolar parts, which can be as large, and isn't given as a value. In our tests on two oxides, with parallel spins, it was 0.9 and 2.9 times the measured one.", "The isomer shift is against Ru metal, from the density at the nucleus by a straight line that is fitted to the measured shifts of 11 sites. Four of those are complex ions, which we calculated in salts of our own choice. We haven't compared this nucleus's calculated couplings with measured ones.", "The gradients are those of the magnetic state, whose order, uneven filling of the orbitals or slight distortion can give a site a gradient or an asymmetry that the structure's symmetry forbids.", "The remaining notes are on the crystal's structure and ground state.", "r²SCAN puts the magnetic metals Cr, Fe and Co too low in energy beside many of their compounds, so one that has been made can seem unstable, most of all where that element is among its competing phases.", "A non-collinear magnetic order, of which none was calculated, may be lower.", "r²SCAN can give a metal moments that are too large, or that the real one lacks, and can choose the wrong order.", "r²SCAN's large moments on Mn made several metals' volumes over 5% too large in our tests."], "structure": {"cell": {"a": 7.094, "b": 7.851, "c": 3.92}, "sites": [["Mn", "4e", 0.25, 0.25, 0], ["Mn", "4h", 0.2479, 0, 0.5], ["Mn", "4j", 0, 0.2529, 0.5], ["Fe", "2a", 0, 0, 0], ["Ru", "2b", 0.5, 0, 0]], "relaxed_in": "r²SCAN", "starting_structure": "a calculated one from the Alexandria database"}, "values": {"sites": {"Ru": {"isomer_shift_mm_per_s": -0.1, "quadrupole_coupling_mm_per_s": -0.03, "Vzz_1e21_V_per_m2": -0.33, "asymmetry": 0.75, "Vzz_axis": "along b", "contact_hyperfine_field_T": null}}}, "ground_state": {"method": "r²SCAN", "program": "dft", "energy_above_hull_meV_per_atom": 15, "magnetic_order": "ferrimagnetic"}, "notes_on_the_results": {"notes": ["At Ru the calculation gives a contact hyperfine field of −32.4 T, counted as positive along the crystal's net spin moment.", "By Löwdin's projections, Ru's d orbitals hold 7.68 electrons, and dxy + dx²−y² − (dxz + dyz)/2 − dz² is −0.03, with z along the axis of Vzz. These counts move charge from anions to cations, so they compare only between sites with like neighbours, and to about 0.03 electron. A positive imbalance makes Vzz more positive, but uneven p orbitals, which aren't counted, often outweigh it."]}, "run_times": {"this_property": ["r²SCAN single point with electric field gradients, 2 runs (8 atoms, spin-polarised): 53 s (1,728 k-points) and 1.9 min (3,840 k-points) on 16 vCPUs (AMD EPYC).", "r²SCAN single point (8 atoms, 784 k-points, spin-polarised): 38 s on 16 vCPUs (AMD EPYC).", "Together these used 55 vCPU-minutes."]}}